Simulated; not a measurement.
{"formula": "UAsP", "space_group": "P4/nmm", "property": "orbital make-up of the electronic states", "method": {"name": "r²SCAN, with Löwdin's projections of the states", "program": "our DFT code", "known_error": "In our tests on 61 crystals, our DFT code and VASP agreed within 0.05 eV on a centre and 1 point on a share nine times in ten, but another choice of orbitals often changes a share by 10 to 60% of itself, and typically moves a centre by 0.1 eV, or by 0.3 for an early metal's d and 0.7 for a metal's p."}, "notes": ["Our DFT code projects the states on free atoms' orbitals, made orthogonal by Löwdin's method, and our own script averages over energy, so counts and shares are approximate.", "A shell's centre is the mean energy of the middle 80% of its filled states, over all its element's atoms, and its marks are the means around their 10% and 90% points. Its count includes its share of the bonds, so a formally empty shell has one too.", "Energies are from the Fermi level, and states are counted down to −12 eV, or −17 for U 6d, As 4s, As 4p and P 3p. A shell may have gaps between its marks, so its centre is a mean and needn't be a level. Weight in a distant band can pull a mark far out, and the centre too.", "In reality the 5f states of U are much changed by spin–orbit coupling and by correlation, which are left out, so their figures are only a rough guide.", "Densities of states are of both spins, and are converged to about 5%, except beside narrow peaks and in dips. Those at the Fermi level are averaged over about 0.1 eV, so beside a steep edge they take in its tail.", "The rest of the states lies in shells that aren't named, such as most elements' outer s, or in no orbital, as between the atoms. Most metals' empty p shells aren't projected on, so their neighbours' counts and shares take in part of that weight.", "The d shell of U is wide enough to take in part of the neighbours' states, so its weight in the filled states and at the Fermi level can be too high.", "The remaining notes are on the crystal's structure and ground state.", "A partly filled 5f shell has several states in r²SCAN, and a calculation can end in one that is up to 0.1 eV per atom above the lowest, with another gap and another ranking of the magnetic orders. In our tests, r²SCAN's volumes for metals with moments on uranium ran from 4% too small to 7% too large.", "DFT can miss strong correlation in the 5f bands of uranium, so the real states at the Fermi level may be quite different.", "r²SCAN can give a metal moments that are too large, or that the real one lacks, and can choose the wrong order."], "caution": "The crystal's structure or ground state is in some doubt; see the notes after the results.", "values": {"filled_shells": {"U 6d": {"electrons_per_atom": 2.8, "centre_eV": null, "lower_mark_eV": null, "upper_mark_eV": -1.4}, "U 5f": {"electrons_per_atom": 2.9, "centre_eV": -0.9, "lower_mark_eV": -2.6, "upper_mark_eV": -0.2}, "As 4s": {"electrons_per_atom": 1.6, "centre_eV": -10.81, "lower_mark_eV": -13.1, "upper_mark_eV": -5.6}, "As 4p": {"electrons_per_atom": 3.2, "centre_eV": null, "lower_mark_eV": null, "upper_mark_eV": -1.1}, "P 3p": {"electrons_per_atom": 3.4, "centre_eV": -2.5, "lower_mark_eV": -4.2, "upper_mark_eV": -1.1}}, "states_at_the_fermi_level_per_eV_per_atom": 0.38, "mean_states_per_eV_per_atom_in_ranges_from_the_fermi_level": {"−1.5 to 0 eV": 0.84, "−0.3 to 0 eV": 0.65, "0 to 0.3 eV": 0.36, "0 to 1.5 eV": 1.33}, "shares_at_the_fermi_level_percent": {"U 5f": 72, "As 4p": 14, "U 6d": 6, "P 3p": 5, "As 4s": 2, "the rest": 2}, "states_at_the_fermi_level_per_eV_per_atom_of_its_element": {"U 6d": 0.067, "U 5f": 0.83, "As 4s": 0.025, "As 4p": 0.15, "P 3p": 0.054}}, "structure": {"origin_choice": 2, "cell": {"a": 3.899, "c": 8.147}, "sites": [["U", "2c", 0.25, 0.25, 0.293], ["As", "2a", 0.75, 0.25, 0], ["P", "2c", 0.25, 0.25, 0.6381]], "relaxed_in": "r²SCAN", "starting_structure": "a calculated one from the Materials Project"}, "ground_state": {"method": "r²SCAN", "program": "our DFT code", "energy_above_hull_meV_per_atom": 0, "magnetic_order": "antiferromagnetic"}, "notes_on_the_results": {"notes": ["Part of U 6d lies far down, among the s bands, which pull its lower mark down to −10.2 eV, and can pull its centre too, which comes out at −4.02 eV, so neither is given as a value.", "Part of As 4p lies far down, among the s bands, which pull its lower mark down to −7.3 eV, and can pull its centre too, which comes out at −3.29 eV, so neither is given as a value.", "Within 1.5 eV of the Fermi level the density of states, per eV and atom and averaged over about 0.1 eV, is highest (2.18) at the upper end of that range. Within 1.5 eV of the Fermi level it is lowest (0.32) at +0.10 eV.", "The remaining notes are on the crystal's structure and ground state.", "The ground state's moments on uranium are the spins alone, without the orbital moments that spin–orbit coupling brings. The real moments on uranium, and their order, may be quite different, and in many such metals they vanish.", "In its magnetic order, a distortion strains the crystal by up to 1.2% and shifts atoms by up to 0.06 Å, which is averaged out in the structure that is given.", "Spin–orbit coupling takes the ground state's density of states at the Fermi level from 0.38 to 0.47 per eV per atom."]}, "run_times": {"this_property": ["Our DFT code, r²SCAN single point with density of states (12 atoms, 225 k-points, 1,224-point k-mesh for the density of states, spin-polarised): 76 s on 16 vCPUs (AMD EPYC)."]}}